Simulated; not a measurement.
{"material": "amorphous SiO₂/largely crystalline HfO₂ with an oxide layer of 50% Dy and 50% Gd, at 3.6×10¹⁴ cations/cm²", "family": "thinner and thicker dipole layers between amorphous silica and largely crystalline hafnia", "design": {"dopant": "Dy", "codopant": "Gd", "share": 50, "cations": 4}, "added_cations_1e14_per_cm2": {"Dy": 1.81, "Gd": 1.81}, "method": "Learned potentials made this structure. NEP89 quenched the two films, and PET-MAD relaxed them, and then, with every mass set to 25 u, melted the middle of the stack at 5000 K, held it at 3200 K for 4.5 ps, cooled it to 1400 K in 9 ps and then to 100 K, and relaxed it. r²SCAN in VASP at 420 eV (PAW, Γ point, dipole correction) then relaxed it for up to 12 steps, towards 0.12 eV/Å. Atoms tagged 0 stayed where the potentials put them, and those tagged 2 moved as one body. A threshold shift is the vacuum step of a blank, which is the same stack with a layer of HfO₂, less this stack's. The learned potential is poor for open 4f shells, so it melted Y in place of Dy, and only the DFT relaxation tells the two apart. There Dy is trivalent, with its 4f electrons held in the core, so their levels are left out of the gap. The learned potential is poor for open 4f shells, so it melted Y in place of Gd, and only the DFT relaxation tells the two apart. There Gd is trivalent, with its 4f electrons held in the core, so their levels are left out of the gap. Our DFT code has no PAW file of Eu, Gd or Yb with 4f in the core, so VASP calculated these cells. The undoped ones are our DFT code's. The blank's layer has as many cations as this one. What HSE06 adds to the blank is taken from a blank with eight. No cell was tested for whether bonds still join the silica to the hafnia.", "check_against_measurements": "At this dose the method failed its check. With La, Al and Y, mean shifts from the blank were 0.165 V off, where predicting no shift gives 0.166, though the three came out in the measured order. From the stack with no layer, which wasn't the check's zero, they were 0.05 V off. The measured values were interpolated or scaled from other doses, and the other elements and quantities are unchecked at this one. Measured with Dy alone, in other stacks: about −0.25 V from a 1 nm cap, of which an unknown share reached the interface (Van Elshocht et al., Journal of Vacuum Science and Technology B 27, 209, 2009). Measured with Gd alone, in other stacks: about −0.35 V from a cap of unknown dose, though +0.11 V without the gate's silicon overlayer (Caraveo-Frescas et al., Applied Physics Letters, 2012).", "limits": "There is no silicon channel, gate metal or fixed charge, and the layer was put at the interface by hand. The potentials have no explicit long-range electrostatics. PET-MAD's energies favour large dipoles more than r²SCAN's do, so it probably exaggerates differences between layers. The slab's free faces can set its gap. The melt's height is fixed by an assumed volume for each oxide, which the added thickness mostly repeats.", "note": "This is one small glass. Its step scatters from glass to glass by 0.6 to 1.2 V, depending on the layer, so only the mean of many is a prediction. A state's shares are of its weight inside VASP's PAW spheres, and another division would give other shares.", "caution": "Some of these results are doubtful; see the notes after them.", "zero_of_the_shifts": "The blank only adds HfO₂ to HfO₂, which should shift nothing, yet its vacuum step lies 0.21 ± 0.05 V from that of the stack with no layer, for an unknown cause. So the zero of these shifts is unsure by about that much, and those from the blank were mostly more negative than the measured ones.", "threshold_shift_of_all_cells_V": {"mean": -0.305, "standard_error": 0.072, "cells": 127, "mean_from_the_stack_with_no_layer": -0.09}, "r2SCAN": {"vacuum_step_hafnia_less_silica_eV": -1.249, "slab_gap_eV": 4.243, "highest_filled_state_shares": {"Si": 0.0, "O": 0.94, "Hf": 0.06, "Dy": 0.0, "Gd": 0.0}, "lowest_empty_state_shares": {"Si": 0.02, "O": 0.19, "Hf": 0.7, "Dy": 0.05, "Gd": 0.05}, "threshold_shift_V": -0.69, "largest_force_left_eV_per_angstrom": 0.331, "dopants": {"Dy": {"effective_coordination_number": 4.03, "oxygen_bond_angstrom": 2.198, "share_of_its_oxygens_on_Si": 0.67, "share_of_its_oxygens_on_Hf": 0.56}, "Gd": {"effective_coordination_number": 3.93, "oxygen_bond_angstrom": 2.199, "share_of_its_oxygens_on_Si": 0.75, "share_of_its_oxygens_on_Hf": 0.25}}, "Si_O_Si_bridges": 40, "oxygens_on_one_Si": 16, "O_O_bonds": 0}, "structure_from_the_learned_potentials": {"cell_angstrom": [10.5, 10.5, 28.0], "elements": "Si O O Si O O O O O O O O O O Si O O O O Si O Si O Si O O O Si O O Si O Si Si O O O O O Si O O Si Si Si Si Si O O O O O O Si Si O O O Si Si Si Si O O O O O O Si Si O O O O O Hf O O Hf Hf O O O Hf Hf O Hf O Hf O O Hf O O O O O O O O O O Hf Hf O Hf O Hf Hf Hf O O Hf O O O O O O O O Hf O O O O O O Hf O O Hf O Hf Hf O Hf O Hf Hf Hf O O O Dy O Dy O O Gd O Gd O O", "tags": "0110000011001011011111110101001001100110111010111110011011000011000001101222211212122212221112222212212111211111211122111211212112221111222121221111111111", "positions_angstrom": [[5.218, 5.362, 7.999], [1.857, 5.932, 14.508], [6.797, 3.324, 9.488], [4.324, 3.213, 6.11], [1.137, 1.319, 5.925], [6.629, 0.207, 6.128], [0.399, 10.289, 8.08], [4.559, 6.758, 7.44], [0.58, 4.885, 9.49], [2.393, 8.653, 13.83], [2.836, 3.386, 5.468], [2.194, 7.564, 6.655], [0.956, 8.576, 10.012], [7.838, 1.337, 8.245], [1.627, 3.654, 9.256], [8.373, 5.38, 9.961], [4.456, 1.588, 6.238], [0.172, 7.8, 15.245], [5.415, 8.96, 13.28], [9.233, 0.921, 16.164], [5.651, 5.576, 9.549], [4.32, 9.9, 9.41], [3.376, 0.429, 10.294], [5.588, 5.154, 12.866], [0.028, 6.51, 5.507], [8.953, 9.156, 9.722], [10.154, 7.907, 7.661], [1.38, 7.45, 14.146], [5.563, 3.87, 5.234], [4.366, 4.037, 7.532], [1.348, 2.689, 12.047], [4.326, 9.26, 6.287], [7.028, 4.199, 5.935], [9.54, 4.725, 9.045], [9.856, 10.005, 12.118], [3.38, 8.829, 8.652], [7.637, 2.713, 6.144], [5.225, 9.196, 10.568], [4.304, 5.568, 11.881], [1.472, 2.885, 6.204], [2.969, 4.479, 9.729], [7.366, 10.045, 11.828], [5.774, 9.796, 11.982], [0.607, 7.782, 6.337], [3.426, 4.365, 11.276], [0.201, 0.11, 6.458], [8.675, 9.147, 11.321], [6.682, 4.553, 11.827], [0.059, 2.601, 12.966], [8.907, 1.781, 17.47], [0.41, 7.469, 12.824], [1.792, 2.91, 7.796], [9.182, 0.542, 6.147], [6.885, 4.749, 10.234], [8.071, 2.312, 9.466], [9.522, 5.233, 7.557], [7.093, 6.67, 18.028], [1.296, 2.511, 10.413], [10.381, 8.952, 8.893], [7.81, 1.194, 6.643], [5.103, 0.162, 6.68], [3.623, 8.076, 7.226], [9.388, 3.127, 8.994], [8.284, 1.78, 10.92], [5.194, 0.178, 8.287], [0.514, 9.245, 5.623], [6.644, 5.122, 7.23], [0.252, 3.848, 5.731], [9.777, 5.136, 5.969], [3.798, 1.407, 11.553], [2.128, 4.106, 12.238], [8.309, 4.967, 5.248], [0.528, 9.706, 18.95], [5.634, 8.392, 20.942], [5.635, 5.673, 20.757], [2.137, 6.927, 22.339], [2.136, 5.674, 20.757], [9.541, 4.801, 16.725], [9.052, 5.489, 18.413], [5.632, 1.672, 22.331], [7.428, 9.721, 19.001], [3.882, 0.379, 22.695], [7.747, 7.907, 15.281], [7.383, 9.509, 21.228], [0.384, 4.264, 21.245], [2.131, 3.147, 20.949], [3.763, 8.286, 17.356], [7.38, 2.819, 22.765], [9.131, 1.672, 22.333], [9.134, 3.15, 20.952], [8.25, 1.147, 14.921], [4.306, 2.764, 17.436], [5.072, 0.739, 12.255], [7.383, 8.073, 22.761], [2.127, 0.423, 20.744], [9.138, 5.678, 20.763], [9.13, 0.425, 20.744], [2.136, 8.394, 20.941], [9.193, 9.812, 16.656], [0.381, 2.818, 22.766], [5.632, 0.421, 20.743], [9.312, 5.277, 13.864], [3.884, 4.262, 21.238], [2.165, 0.247, 18.684], [0.402, 4.815, 19.111], [5.67, 5.391, 18.573], [3.885, 8.075, 22.76], [0.35, 8.619, 17.147], [5.788, 7.845, 14.811], [2.235, 5.555, 18.608], [2.438, 4.593, 16.927], [0.27, 1.223, 15.657], [5.634, 6.925, 22.34], [4.132, 6.956, 15.64], [3.882, 4.23, 19.13], [5.702, 1.904, 18.299], [7.38, 0.377, 22.7], [3.887, 5.63, 22.712], [2.359, 1.894, 17.59], [8.385, 7.727, 11.998], [2.234, 3.192, 14.871], [3.885, 9.51, 21.224], [7.422, 4.29, 19.096], [6.341, 6.347, 13.635], [7.385, 5.63, 22.718], [9.44, 7.49, 17.969], [9.135, 8.396, 20.95], [4.147, 6.764, 18.56], [7.624, 8.549, 17.447], [5.634, 3.146, 20.946], [0.392, 5.631, 22.721], [2.13, 1.672, 22.332], [2.223, 9.775, 16.782], [3.513, 4.972, 15.277], [2.316, 1.375, 15.563], [5.103, 4.528, 16.793], [0.386, 9.512, 21.226], [0.379, 0.377, 22.701], [9.137, 6.929, 22.346], [9.021, 7.118, 13.786], [7.383, 4.264, 21.243], [3.724, 9.577, 18.985], [3.882, 2.819, 22.761], [0.389, 8.075, 22.759], [1.411, 9.3, 11.902], [4.227, 1.614, 15.816], [0.194, 4.196, 15.049], [2.381, 1.369, 12.46], [4.86, 4.243, 13.972], [8.777, 1.32, 12.865], [5.652, 8.799, 16.705], [7.606, 1.493, 19.047], [1.841, 7.313, 17.657], [4.212, 2.921, 11.27]]}, "structure_after_r2SCAN": {"cell_angstrom": [10.5, 10.5, 28.0], "elements": "Si O O Si O O O O O O O O O O Si O O O O Si O Si O Si O O O Si O O Si O Si Si O O O O O Si O O Si Si Si Si Si O O O O O O Si Si O O O Si Si Si Si O O O O O O Si Si O O O O O Hf O O Hf Hf O O O Hf Hf O Hf O Hf O O Hf O O O O O O O O O O Hf Hf O Hf O Hf Hf Hf O O Hf O O O O O O O O Hf O O O O O O Hf O O Hf O Hf Hf O Hf O Hf Hf Hf O O O Dy O Dy O O Gd O Gd O O", "tags": "0110000011001011011111110101001001100110111010111110011011000011000001101222211212122212221112222212212111211111211122111211212112221111222121221111111111", "positions_angstrom": [[5.218, 5.362, 7.999], [2.162, 5.791, 14.507], [6.835, 3.315, 9.458], [4.324, 3.213, 6.11], [1.137, 1.319, 5.925], [6.629, 0.207, 6.128], [0.399, 10.289, 8.08], [4.559, 6.758, 7.44], [0.62, 4.858, 9.491], [2.62, 8.565, 13.804], [2.836, 3.386, 5.468], [2.194, 7.564, 6.655], [0.955, 8.594, 10.023], [7.838, 1.337, 8.245], [1.649, 3.608, 9.279], [8.408, 5.381, 9.947], [4.456, 1.588, 6.238], [0.475, 7.591, 15.264], [5.624, 8.842, 13.318], [9.492, 0.492, 16.154], [5.666, 5.568, 9.547], [4.361, 9.861, 9.415], [3.431, 0.376, 10.317], [5.678, 5.045, 12.86], [0.028, 6.51, 5.507], [8.96, 9.127, 9.719], [10.154, 7.907, 7.661], [1.667, 7.316, 14.132], [5.563, 3.87, 5.234], [4.366, 4.037, 7.532], [1.4, 2.578, 12.063], [4.326, 9.26, 6.287], [7.028, 4.199, 5.935], [9.578, 4.713, 9.042], [9.959, 9.962, 12.101], [3.38, 8.829, 8.652], [7.637, 2.713, 6.144], [5.258, 9.129, 10.574], [4.347, 5.468, 11.941], [1.472, 2.885, 6.204], [3.007, 4.388, 9.783], [7.436, 9.964, 11.789], [5.851, 9.688, 11.995], [0.607, 7.782, 6.337], [3.472, 4.268, 11.324], [0.201, 0.11, 6.458], [8.768, 9.094, 11.329], [6.741, 4.504, 11.775], [0.124, 2.503, 13.007], [9.073, 1.396, 17.404], [0.662, 7.351, 12.822], [1.792, 2.91, 7.796], [9.182, 0.542, 6.147], [6.922, 4.742, 10.192], [8.098, 2.288, 9.473], [9.522, 5.233, 7.557], [7.489, 6.31, 18.059], [1.302, 2.455, 10.43], [10.381, 8.952, 8.893], [7.81, 1.194, 6.643], [5.103, 0.162, 6.68], [3.623, 8.076, 7.226], [9.416, 3.114, 9.006], [8.304, 1.733, 10.918], [5.194, 0.178, 8.287], [0.514, 9.245, 5.623], [6.644, 5.122, 7.23], [0.252, 3.848, 5.731], [9.777, 5.136, 5.969], [3.865, 1.315, 11.592], [2.169, 3.998, 12.28], [8.309, 4.967, 5.248], [0.954, 9.368, 18.994], [6.055, 8.047, 20.95], [6.056, 5.328, 20.766], [2.558, 6.582, 22.348], [2.557, 5.329, 20.766], [9.902, 4.473, 16.736], [9.441, 5.146, 18.439], [6.053, 1.327, 22.339], [7.794, 9.343, 19.03], [4.303, 0.034, 22.704], [8.006, 7.69, 15.286], [7.804, 9.165, 21.236], [0.805, 3.92, 21.254], [2.552, 2.802, 20.957], [4.117, 7.961, 17.444], [7.802, 2.474, 22.773], [9.552, 1.327, 22.342], [9.555, 2.805, 20.961], [8.474, 0.575, 14.919], [4.57, 2.515, 17.369], [5.114, 0.612, 12.301], [7.804, 7.729, 22.77], [2.548, 0.079, 20.753], [9.559, 5.333, 20.772], [9.552, 0.08, 20.753], [2.557, 8.049, 20.95], [9.543, 9.421, 16.75], [0.803, 2.474, 22.775], [6.053, 0.076, 20.752], [9.478, 5.209, 13.844], [4.305, 3.917, 21.246], [2.57, -0.063, 18.695], [0.804, 4.484, 19.122], [6.062, 5.04, 18.577], [4.306, 7.731, 22.768], [0.723, 8.294, 17.226], [6.044, 7.715, 14.833], [2.63, 5.226, 18.654], [2.891, 4.265, 16.978], [0.534, 0.782, 15.644], [6.056, 6.581, 22.349], [4.424, 6.75, 15.66], [4.281, 3.897, 19.151], [5.853, 1.52, 18.279], [7.802, 0.032, 22.709], [4.308, 5.286, 22.721], [2.652, 1.591, 17.584], [8.562, 7.68, 12.051], [2.372, 2.998, 14.888], [4.306, 9.165, 21.232], [7.808, 3.935, 19.105], [6.428, 6.221, 13.641], [7.806, 5.286, 22.726], [9.825, 7.124, 17.985], [9.556, 8.052, 20.958], [4.535, 6.414, 18.588], [7.976, 8.185, 17.478], [6.055, 2.801, 20.954], [0.813, 5.286, 22.729], [2.552, 1.327, 22.34], [2.596, 9.42, 16.865], [3.794, 4.808, 15.311], [2.51, 1.193, 15.548], [5.48, 4.254, 16.792], [0.807, 9.167, 21.234], [0.8, 0.032, 22.709], [9.558, 6.584, 22.354], [9.299, 7.054, 13.787], [7.805, 3.919, 21.251], [4.108, 9.248, 19.037], [4.303, 2.475, 22.77], [0.81, 7.73, 22.768], [1.516, 9.241, 11.91], [4.434, 1.434, 15.72], [0.433, 4.123, 14.931], [2.43, 1.266, 12.463], [5.039, 4.049, 13.95], [8.792, 1.248, 12.913], [5.989, 8.485, 16.785], [7.796, 1.166, 19.054], [2.202, 6.951, 17.691], [4.273, 2.832, 11.331]]}, "notes_on_the_results": {"known_limit": "Where our DFT code holds a lanthanide's 4f shell in the core, it uses pslibrary's PAW files with an added f projector. That projector was set by agreement with VASP, so a repeat in VASP isn't wholly independent. "}, "run_times": ["melt and quench of 2 cells with the learned potential PET-MAD, 64 runs (154 atoms): 1,922 to 4,210 s each on 4 vCPUs (AMD EPYC, Intel Xeon).", "r²SCAN relaxation in VASP, 128 runs (154 atoms): 624 to 10,352 s each on 16 vCPUs (AMD EPYC, Intel Xeon).", "HSE06 single point in VASP, 4 runs (154 atoms): 999 to 1,909 s each on 16 vCPUs (AMD EPYC, Intel Xeon)."]}